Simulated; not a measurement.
{"formula": "GeSe2", "space_group": "I-42d", "property": "a dopant's or impurity's charge states, levels and formation energy", "of": {"defect": "interstitial Ni"}, "series": ["Guests between the atoms in GeSe2 (I-42d)", "Ni between the atoms in different crystals"], "results": {"r²SCAN+rVV10": {"method": {"name": "r²SCAN+rVV10 supercell at one k-point, searched from several starting structures in PBEsol, corrected for its size, and set against HSE06's band edges, with the energies of the states that are stable or nearly so from a larger supercell of 96 atoms", "program": "VASP 6.6.1 for the supercells and the alignment of the band edges, and our DFT code for the host's permittivities, gap in HSE06 and competing phases, with our own scripts for the search, the relaxations and the size correction", "known_error": "As it's run here, against 10 measured levels of interstitials (all in Si or Ge), this method was 0.08 eV off on average, or 7% of the gap (18% at worst), where guessing mid-gap is 27% off. Any that it didn't find in the gap (2) count as at its edge. That passed our mark. The tests of the method as it's run here weren't blind: the calculation, and our rules for which values count, were refined after results on those cases had been seen, though nothing was fitted to them. Formation energies were checked only for 8 interstitial 3d metals in Si, and were 0.43 eV (16%) from measured ones on average, and mostly too low.", "formation_energies": "They are VASP's, all lowered by 0.01 eV, which is our DFT code's difference from it on single points at a charge of +1, each with its own elements. That is because VASP's PAW files here are lighter."}, "values": {"host_band_gap_in_HSE06_eV": 2.38, "stable_charges": [2, 1, 0, -1], "further_charges_may_be_stable": true, "transition_levels": [{"charges": "+2/+1", "above_valence_band_eV": 0.23, "below_conduction_band_eV": 2.15}, {"charges": "+1/0", "above_valence_band_eV": 1.35, "below_conduction_band_eV": 1.03}, {"charges": "0/-1", "above_valence_band_eV": 2.14, "below_conduction_band_eV": 0.24}], "formation_energy_with_fermi_level_at_valence_band_top_eV": {"+2": -0.49, "+1": -0.27, "0": 1.08, "-1": 3.22}, "formation_energy_with_fermi_level_in_mid_gap_eV": 0.92, "growth_for_these_energies": {"favours_the_defect": "most", "chemical_potentials_from_elements_at_0_K_eV": {"Ni": -0.45}, "in_equilibrium_with": ["solid NiGeSe from OQMD", "solid Ni₃Se₄ from the Materials Project"]}, "unpaired_electrons": {"+2": 2, "+1": 1, "0": 0, "-1": 1}}, "bader_charges": {"method": "Bader's partition of r²SCAN+rVV10's density in our DFT code, on VASP's structures and spins, in units of e. They are usually much smaller than formal charges.", "by_the_cell's_charge": {"+2": {"guest": 0.7, "nearest_neighbours": [{"element": "Se", "count": 4, "mean_charge": -0.51, "in_the_perfect_crystal": -0.5}]}, "+1": {"guest": 0.48, "nearest_neighbours": [{"element": "Se", "count": 4, "mean_charge": -0.51, "in_the_perfect_crystal": -0.5}]}, "0": {"guest": 0.27, "nearest_neighbours": [{"element": "Se", "count": 4, "mean_charge": -0.48, "in_the_perfect_crystal": -0.5}]}, "−1": {"guest": 0.28, "nearest_neighbours": [{"element": "Se", "count": 4, "mean_charge": -0.49, "in_the_perfect_crystal": -0.5}]}}}, "second_code": {"method": "Our DFT code repeated the stable states in r²SCAN+rVV10 as single points on VASP's structures and spins, with its own PAW files and its own energies of the elements. It then searched each for a lower electronic state, with the spin free and the atoms held. The structures, the band edges, any change in a larger supercell and any hydrogen-like estimate are taken from the first calculation, so those aren't checked.", "levels_above_valence_band": {"(+2/+1)": {"VASP_eV": 0.23, "dft_eV": 0.26, "difference_as_percent_of_the_gap": 1.2}, "(+1/0)": {"VASP_eV": 1.35, "dft_eV": 1.39, "difference_as_percent_of_the_gap": 1.7}, "(0/−1)": {"VASP_eV": 2.14, "dft_eV": 2.14, "difference_as_percent_of_the_gap": 0.1}}, "formation_energy_from_the_elements_in_mid_gap": {"VASP_eV": 0.48, "dft_eV": 0.47, "difference_as_percent": -1.5}, "search_by_charge": {"+2": "It found no state more than 0.05 eV lower.", "+1": "It found no state more than 0.05 eV lower.", "0": "It found no state more than 0.05 eV lower.", "−1": "It found no state more than 0.05 eV lower."}}, "g0w0": {"method": "Our DFT code ran G₀W₀ from r²SCAN, without spin–orbit coupling, on the host's own cell, with a k-mesh of 4×4×4, and on the defect's closed shells, with the supercell's 48 sites and one k-point. A closed shell's quasiparticle gives the level with the atoms held, and our own code corrects that for the cell's size, taking its charge as a point. VASP's energy of the relaxation that follows is added where an electron leaves, and subtracted where one arrives. A level that takes several electrons at once is the mean of its steps. These levels weren't converged in the cell's size or checked against measurements, and a d or f level can depend strongly on the functional from which G₀W₀ starts.", "host's_gap_eV": 2.7, "levels": {"(+1/0)": {"r²SCAN+rVV10's_level_as_percent_of_HSE06's_gap": 57, "G₀W₀'s_level_above_its_valence_band_eV": 1.6, "as_percent_of_its_gap": 59, "steps": [{"from_charge": 0, "to_charge": 1, "G₀W₀'s_level_with_the_atoms_held_eV": 1.31, "r²SCAN+rVV10's_relaxation_energy_eV": 0.31, "change_in_a_larger_supercell_eV": -0.02}]}}}}, "HSE06": {"method": {"name": "HSE06 supercell at one k-point, with the atoms relaxed from where r²SCAN+rVV10 left them after a search in PBEsol, and also from where the other hybrid did, and corrected for its size, with r²SCAN+rVV10's changes of energy in a larger supercell of 96 atoms", "program": "Our DFT code, after the semilocal runs in VASP 6.6.1, with our own scripts for the search, the relaxations and the size correction", "known_error": "As it's run here, against 9 measured levels of interstitials (all in Si or Ge), this method was 0.13 eV off on average, or 12% of the gap (28% at worst), where guessing mid-gap is 26% off. Any that it didn't find in the gap (2) count as at its edge. That missed our pass mark, since it lacked over a fifth of the levels. It gave no value for 1 more. The tests of the method as it's run here weren't blind: the calculation, and our rules for which values count, were refined after results on those cases had been seen, though nothing was fitted to them."}, "values": {"host_band_gap_eV": 2.44, "stable_charges": [2, 1, -1], "further_charges_may_be_stable": true, "transition_levels": [{"charges": "+2/+1", "above_valence_band_eV": 0.22, "below_conduction_band_eV": 2.22}, {"charges": "+1/-1", "above_valence_band_eV": 1.97, "below_conduction_band_eV": 0.47}]}}, "DD-RSH-CAM": {"method": {"name": "DD-RSH-CAM supercell at one k-point, with the atoms relaxed from where r²SCAN+rVV10 left them after a search in PBEsol, and also from where the other hybrid did, and corrected for its size, with r²SCAN+rVV10's changes of energy in a larger supercell of 96 atoms", "program": "Our DFT code, after the semilocal runs in VASP 6.6.1, with our own scripts for the search, the relaxations and the size correction", "known_error": "As it's run here, against 9 measured levels of interstitials (all in Si or Ge), this method was 0.23 eV off on average, or 20% of the gap (54% at worst), and mostly too high, where guessing mid-gap is 26% off. Any that it didn't find in the gap (2) count as at its edge. That missed our pass mark, since it lacked over a fifth of the levels. It gave no value for 1 more. The tests of the method as it's run here weren't blind: the calculation, and our rules for which values count, were refined after results on those cases had been seen, though nothing was fitted to them."}, "values": {"host_band_gap_eV": 2.85, "stable_charges": [2, 1, -1], "further_charges_may_be_stable": true, "transition_levels": [{"charges": "+2/+1", "above_valence_band_eV": 1.56, "below_conduction_band_eV": 1.29}, {"charges": "+1/-1", "above_valence_band_eV": 2.27, "below_conduction_band_eV": 0.58}], "capture_of_a_carrier": {"charge_before": 1, "captures": "hole", "zero_phonon_line_eV": 1.56, "relaxation_energy_eV": 0.2, "mean_phonon_energy_meV": 24, "huang_rhys_factor": 8.2, "classical_barrier_to_nonradiative_capture_eV": 2.35, "emission_peak_if_radiative_eV": 1.36, "emission_width_at_300_K_eV": 0.25}}}}, "formation_energy_from_the_elements_in_mid_gap": {"about": "The guest comes from its element at 0 K, and any atom that it replaces returns to its own, so no compound limits their chemical potentials. The Fermi level is in the middle of HSE06's gap, and each method has its own lowest charge there. The elements have r²SCAN's structures and magnetic orders in each method, but for weak moments and moves worth under 0.05 eV, and any change that r²SCAN found in a larger supercell is added in each. Unless it's noted otherwise, the r²SCAN and rev-vdW-DF2 values are VASP's, shifted by our DFT code's difference from it on single points in r²SCAN. The HSE06 value comes from the same code and supercells as its levels, with no dispersion forces. The rev-vdW-DF2 value comes from single points in VASP on r²SCAN's structures and spins, at each charge within 0.5 eV of the lowest in r²SCAN. HSE06's and rev-vdW-DF2's formation energies haven't been checked against measurements. The charge in mid-gap is +1 in r²SCAN+rVV10, +1 in HSE06, 0 in rev-vdW-DF2. HSE06's value rests on elemental Ni, and a hybrid is poorly suited to a magnetic metal.", "r²SCAN+rVV10": {"program": "VASP, shifted towards our DFT code", "charge": 1, "energy_eV": 0.47}, "HSE06": {"program": "our DFT code", "charge": 1, "energy_eV": -0.23, "by_charge_with_fermi_level_at_valence_band_top_eV": {"+2": -1.67, "+1": -1.45, "−1": 2.49}}, "rev-vdW-DF2": {"program": "VASP, shifted towards our DFT code", "charge": 0, "energy_eV": 0.31}, "agreement": {"on_the_sign": "they disagree", "spread_eV": 0.7, "spread_as_percent_of_the_mean_size": 208}}, "explaining_quantities": {"about": "These are for the first supercell, and the charges that came out stable, except those whose energy is only an estimate. Each functional relaxes from the last one's structure, and stops once it's predicted to gain under 8 meV more (16 in r²SCAN, after its first step), so distances may be a few hundredths of an Å off its own minimum, or still the last one's. One k-point can split bonds that should be equal, by as much as 6% for a soft centre in a narrow gap, and so a splitting of that size doesn't show a real distortion. A guest's move off its site may be false too. Orbitals are Kohn–Sham ones at the supercell's one k-point, which misses the band edges, and count from that functional's own valence-band top with no correction for the cell's charge, so they aren't transition levels. The nearest atoms needn't all be bonded.", "host_band_edges_on_r²SCAN+rVV10's_structure_with_the_mean_potentials_aligned": {"r²SCAN+rVV10": {"valence_band_top_eV": 0.0, "conduction_band_bottom_eV": 1.8}, "HSE06": {"valence_band_top_eV": -0.28, "conduction_band_bottom_eV": 2.09}}, "host_static_permittivity_in_r²SCAN_principal_values": [9.4, 9.4, 10.5], "r²SCAN+rVV10": {"moments_and_shares": "within VASP's atomic spheres", "by_charge": {"+2": {"nearest_atoms_Å": {"Se": [2.4, 2.41, 2.44, 2.45]}, "largest_move_of_a_host_atom_Å": 0.14, "the_cell's_moment_μB": 2, "moment_on_the_guest_μB": 1.35, "highest_filled_orbital": {"eV": -0.18, "percent_on_the_guest": 1}, "lowest_empty_orbital": {"eV": 0.36, "percent_on_the_guest": 76}}, "+1": {"nearest_atoms_Å": {"Se": [2.37, 2.37, 2.38, 2.39]}, "largest_move_of_a_host_atom_Å": 0.08, "the_cell's_moment_μB": 1, "moment_on_the_guest_μB": 0.85, "highest_filled_orbital": {"eV": 0.29, "percent_on_the_guest": 74}, "lowest_empty_orbital": {"eV": 1.4, "percent_on_the_guest": 75}}, "0": {"nearest_atoms_Å": {"Se": [2.31, 2.31, 2.32, 2.32]}, "largest_move_of_a_host_atom_Å": 0.22, "the_cell's_moment_μB": 0, "highest_filled_orbital": {"eV": 0.87, "percent_on_the_guest": 72}, "lowest_empty_orbital": {"eV": 2.0, "percent_on_the_guest": 7}}, "-1": {"nearest_atoms_Å": {"Se": [2.27, 2.28, 2.33, 2.33]}, "largest_move_of_a_host_atom_Å": 0.41, "the_cell's_moment_μB": 1, "moment_on_the_guest_μB": 0.31, "highest_filled_orbital": {"eV": 1.21, "percent_on_the_guest": 15}, "lowest_empty_orbital": {"eV": 1.63, "percent_on_the_guest": 28}}}}, "HSE06": {"moments_and_shares": "Hirshfeld's and Voronoi's, in our DFT code", "by_charge": {"+2": {"nearest_atoms_Å": {"Se": [2.44, 2.45, 2.48, 2.49]}, "largest_move_of_a_host_atom_Å": 0.18, "the_cell's_moment_μB": 2, "moment_on_the_guest_μB": 1.61, "highest_filled_orbital": {"eV": -0.22, "percent_on_the_guest": 0}, "lowest_empty_orbital": {"eV": 1.49, "percent_on_the_guest": 72}}, "+1": {"nearest_atoms_Å": {"Se": [2.43, 2.44, 2.44, 2.45]}, "largest_move_of_a_host_atom_Å": 0.11, "the_cell's_moment_μB": 1, "moment_on_the_guest_μB": 0.94, "highest_filled_orbital": {"eV": -0.06, "percent_on_the_guest": 33}, "lowest_empty_orbital": {"eV": 2.67, "percent_on_the_guest": 6}}, "-1": {"nearest_atoms_Å": {"Se": [2.31, 2.39, 2.41, 2.45]}, "largest_move_of_a_host_atom_Å": 0.76, "the_cell's_moment_μB": 1, "moment_on_the_guest_μB": 0.93, "highest_filled_orbital": {"eV": 1.07, "percent_on_the_guest": 10}, "lowest_empty_orbital": {"eV": 2.65, "percent_on_the_guest": 1}}}}, "DD-RSH-CAM": {"moments_and_shares": "Hirshfeld's and Voronoi's, in our DFT code", "by_charge": {"+2": {"nearest_atoms_Å": {"Se": [2.5, 2.51, 2.54, 2.55]}, "largest_move_of_a_host_atom_Å": 0.23, "the_cell's_moment_μB": 2, "moment_on_the_guest_μB": 1.89, "highest_filled_orbital": {"eV": -0.22, "percent_on_the_guest": 0}, "lowest_empty_orbital": {"eV": 2.94, "percent_on_the_guest": 11}}, "+1": {"nearest_atoms_Å": {"Se": [2.48, 2.48, 2.49, 2.49]}, "largest_move_of_a_host_atom_Å": 0.13, "the_cell's_moment_μB": 1, "moment_on_the_guest_μB": 1.0, "highest_filled_orbital": {"eV": -0.17, "percent_on_the_guest": 6}, "lowest_empty_orbital": {"eV": 3.09, "percent_on_the_guest": 1}}, "-1": {"nearest_atoms_Å": {"Se": [2.36, 2.45, 2.45, 2.49]}, "largest_move_of_a_host_atom_Å": 0.77, "the_cell's_moment_μB": 1, "moment_on_the_guest_μB": 1.0, "highest_filled_orbital": {"eV": 1.2, "percent_on_the_guest": 7}, "lowest_empty_orbital": {"eV": 3.07, "percent_on_the_guest": 1}}}}}, "structure": {"host": {"relaxed_in": "r²SCAN+rVV10", "relaxed_by": "our DFT code", "cell": {"a": 5.793, "c": 9.642}, "sites": [["Ge", "4a", 0, 0, 0], ["Se", "8d", 0.2477, 0.25, 0.125]], "starting_structure": "a calculated one from the Materials Project"}, "defect_in_r²SCAN+rVV10": {"supercell_vectors_Å": [[-11.586, 0.0, 0.0], [0.0, -11.586, 0.0], [-5.793, -5.793, 9.642]], "the_16_nearest_atoms_from_the_guest_by_charge_Å": {"+2": [["Se", 1.47, 1.54, 1.11], ["Se", -1.5, -1.52, 1.11], ["Se", 1.42, -1.34, -1.47], ["Se", -1.43, 1.37, -1.45], ["Ge", 2.89, -0.03, 2.32], ["Ge", -2.91, 0.06, 2.33], ["Ge", -0.08, -2.85, -2.67], ["Ge", 0.06, 2.87, -2.68], ["Se", 1.4, -1.44, 3.46], ["Ge", 2.86, -2.83, -0.12], ["Se", -1.42, 1.48, 3.47], ["Ge", -2.87, 2.87, -0.14], ["Ge", 2.92, 2.95, -0.26], ["Ge", -2.96, -2.91, -0.27], ["Se", -1.48, -1.4, -3.89], ["Se", 1.48, 1.43, -3.89]], "+1": [["Se", 1.45, -1.42, -1.22], ["Se", 1.4, 1.45, 1.26], ["Se", -1.46, 1.41, -1.25], ["Se", -1.41, -1.46, 1.26], ["Ge", -0.04, -2.88, -2.45], ["Ge", -2.87, 0.05, 2.46], ["Ge", 0.03, 2.88, -2.47], ["Ge", 2.88, -0.03, 2.48], ["Ge", 2.88, 2.89, -0.02], ["Ge", 2.88, -2.9, 0.07], ["Ge", -2.9, -2.88, -0.02], ["Ge", -2.89, 2.9, 0.03], ["Se", -1.47, -1.42, -3.63], ["Se", 1.47, 1.43, -3.65], ["Se", 1.42, -1.46, 3.67], ["Se", -1.42, 1.47, 3.66]], "0": [["Se", -1.42, 1.27, -1.3], ["Se", 1.42, -1.27, -1.3], ["Se", 1.27, 1.42, 1.32], ["Se", -1.27, -1.42, 1.33], ["Ge", 0.0, -2.79, -2.5], ["Ge", 0.01, 2.8, -2.5], ["Ge", -2.79, 0.02, 2.51], ["Ge", 2.8, 0.0, 2.52], ["Ge", -2.81, -2.79, 0.03], ["Ge", 2.81, 2.81, 0.03], ["Ge", 2.81, -2.81, -0.01], ["Ge", -2.79, 2.83, -0.01], ["Se", -1.46, -1.4, -3.75], ["Se", -1.41, 1.47, 3.78], ["Se", 1.47, 1.44, -3.78], ["Se", 1.43, -1.46, 3.79]], "-1": [["Se", 1.15, 1.39, 1.37], ["Se", -1.23, -1.37, 1.35], ["Se", 1.45, -1.24, -1.33], ["Se", -1.37, 1.35, -1.33], ["Ge", -0.01, -2.77, -2.48], ["Ge", 2.74, 0.06, 2.54], ["Ge", -2.75, 0.07, 2.54], ["Ge", 0.14, 2.91, -2.42], ["Ge", 2.85, -2.72, -0.02], ["Ge", -2.75, 2.86, -0.02], ["Ge", -2.85, -2.78, 0.12], ["Ge", 2.99, 2.92, 0.3], ["Se", -1.43, -1.33, -3.71], ["Se", 1.55, 1.49, -3.7], ["Se", -1.43, 1.51, 3.88], ["Se", 1.49, -1.43, 3.89]]}}}, "notes": {"on all the methods": ["Charges from +4 to −1 were calculated, in a supercell of 48 atoms whose images lie 11.6 Å apart. There, at one mean-value k-point, away from Γ, VASP relaxed 97 defect structures with PBEsol, and then, with r²SCAN+rVV10, the best at each charge that the defect held. A relaxation stops, often at its first step in the second functional, once it is predicted to gain under 4 meV more in the first or 8 meV in the second (16 after its first step), and that gain is counted. One that runs out of steps may have up to 50 meV left. The size correction (after Kumagai and Oba) uses a static permittivity of 9.4 to 10.5 by axis. Of the structures in PBEsol, 48 began from random places, at charges of +2, +1, 0 and −1. Where PBEsol left other forms near the best there, the lowest few were relaxed in r²SCAN+rVV10 too. Last, one in PBEsol began from the best structure of a nearby charge. That stage, with its finds carried to nearby charges, lowered the first supercell's own state by 0.16 eV at +2.", "Only its likeliest places and some random ones were calculated, so a lower one may have been missed.", "A guest that takes a host atom's site, and leaves that atom between the others, can count as this defect too, but the search often misses such forms. The values aren't compared with those of the two as separate defects, which may cost less.", "Only the nearest neighbours are listed, so longer bonds may be left out.", "Every value leaves out spin–orbit coupling, which in r²SCAN+rVV10 narrows the host's gap by 0.06 eV (4%).", "The host was relaxed with its symmetry kept. On a coarser k-mesh that both codes took, VASP's gap with the supercell's PAW files differs from our DFT code's in HSE06 by +0.000 eV (+0.0%), and in DD-RSH-CAM by −0.019 eV (−0.7%).", "DD-RSH-CAM's share of exact exchange comes from the electronic permittivity in r²SCAN, and wasn't made self-consistent. Fitted to the screening in the random-phase approximation on r²SCAN's bands, its inverse range is 1.19 Å⁻¹.", "The search can still miss a lower structure. In 91 settled defects of a random sample, twelve further random starting structures at each charge that they held lowered the least energy at some Fermi level by over 0.1 eV in 11, in r²SCAN's first supercell. The median of those falls was 0.4 eV (17% of the gap), and the largest 1.9 eV. Counting unstable charges too, 27 of 424 states fell by over 0.1 eV. This record's values include no such further random structures.", "At a charge of +2, the stage with random starts replaced the search's earlier state, for a gain of under 0.5 eV. That earlier state didn't go on to any larger supercell or hybrid, where it could be the lower. ", "To scale any error here, 0.1 eV is 4.2% of this crystal's gap in HSE06. The tests and other runs of ours that the methods' notes cite mostly used earlier builds of the programs."], "on r²SCAN+rVV10": ["Aligned by the mean electrostatic potential, HSE06's valence-band top lies 0.28 eV below r²SCAN+rVV10's, and its conduction-band bottom 0.29 eV above r²SCAN+rVV10's, whose gap is 1.80 eV with the supercell's settings. Unless it is said below, a deep level stays put while those edges move, so its depth changes by that edge's shift.", "With r²SCAN+rVV10, VASP also relaxed the states that are stable or nearly so in a larger supercell, of 96 atoms whose images lie 15.1 Å apart, and corrected them likewise. That changed their energies by +0.04 eV at +2, +0.01 eV at +1, 0.00 eV at 0 and +0.03 eV at −1. The results include those changes, while the structures and the relaxation that follows a capture are the first cell's. Any other charge takes the change of the nearest one that was repeated. Counting from the valence-band top, the first cell alone gave (+2/+1) at 0.25 eV; (+1/0) at 1.37 eV; (0/−1) at 2.10 eV.", "At a charge of +2, with two unpaired electrons and 77% of the atoms' spin on one Ni, it has 4 Se at 2.40 to 2.45 Å. At a charge of +1, with one unpaired electron and 84% of the atoms' spin on one Ni, it has 4 Se at 2.38 Å. At a charge of 0, it has 4 Se at 2.31 Å. At a charge of −1, with one unpaired electron and 53% of the atoms' spin on one Ni and one Se, it has 4 Se at 2.27 to 2.33 Å.", "From its element at 0 K, whatever else that would form, it costs 0.45 eV less.", "Of that relaxation, 0.07 eV is the correction for the cell's size, mostly for the ions' polarisation beyond it. The motion and its forces are only those within the cell. By the forces that set off that motion, the phonons' mean energy is 17 meV, and so the Huang–Rhys factor is 18. That makes the band 0.17 eV wide at half its height in the cold, and 0.30 eV at 300 K. The two states' parabolas cross 0.88 eV up, which is the classical barrier to capture without light. Any error in HSE06's gap passes into these energies. Stiff modes rule the phonons' mean energy, so the Huang–Rhys factor is a lower bound. This isn't the light of a transition within Ni's own d or f shells, which wasn't calculated. In our tests of an earlier version of this method in GaN, emission peaks were 0.15 to 0.9 eV too low, or 4 to 26% of its gap.", "Where Ni has a partly filled d or f shell, its levels are less sure, since r²SCAN misplaces such a shell. That near the valence-band top, and at so high a charge, (+2/+1) may not lie in the gap at all, given the error of the correction for the cell's size. The search stops at a charge of −1, though the defect may have room for more electrons. So a level may be missing, and the formation energy too high where the Fermi level is high. Runs beyond it were made, but some didn't settle or moved atoms too far out for this cell.", "With the Fermi level at the valence-band top, the formation energy is 2.49 eV at a charge of +4. By these runs that charge is never stable, and in a larger cell the defect may not keep it.", "With the Fermi level less than 0.27 eV above the valence-band top its energy is below zero, so it would form until it had pushed the Fermi level back.", "The level (+2/+1) lies inside r²SCAN's own valence band, and would leave the gap if it moved with that edge to HSE06's. The level (0/−1) lies inside r²SCAN's own conduction band, and would leave the gap if it moved with that edge to HSE06's.", "The chemical potentials rest on energies at 0 K in r²SCAN+rVV10, by our DFT code, of the elements, the host and any competing phases, each relaxed within its symmetry and searched for lower magnetic states in small cells. Those phases were picked from lists of known and predicted crystals by earlier calculations and learned potentials' estimates, so one may have been missed. Unmeasured cells that seem to be only the host with a little of the guest weren't counted.", "The potentials depend on a compound of which our lists have no measured structure. If it isn't really so stable, the defect would usually cost less."], "on HSE06": ["Our DFT code then relaxed the perfect cell and seven of the defect's structures in HSE06, on the same lattice but without dispersion forces. The perfect cell's atoms moved by up to 0.02 Å, which gained 0.05 eV, and the defect's structures were given the same moves beforehand. The valence-band top and the gap of 2.44 eV are HSE06's by our DFT code for the crystal's own cell, whose atoms were relaxed likewise, but on a k-mesh and with its symmetry kept. That widened the gap by 0.07 eV.", "At each structure's end our DFT code searched for a lower electronic state, with the net spin free. The atoms were held in that search, so it can miss a state that is lower only once they have moved. At a charge of +4 it found a state 0.34 eV lower, with a net moment of 0.0 μB, which isn't counted, since a carrier is in a band or a wide orbital there, which gains too much by exchange with itself in so small a cell.", "At a charge of 0 the defect was also relaxed from the structure and spin that it has in DD-RSH-CAM, which gave the state that counts, whose gain on relaxing is from there.", "With r²SCAN+rVV10, VASP also relaxed the states that are stable or nearly so in a larger supercell, of 96 atoms whose images lie 15.1 Å apart, and corrected them likewise. That changed their energies by +0.04 eV at +2, +0.01 eV at +1, 0.00 eV at 0 and +0.03 eV at −1. HSE06 wasn't run in that cell, and its energies at those charges are given the same changes. Any other charge takes the change of the nearest one that was repeated.", "As the Fermi level rises through the gap, the defect's charge goes from +2 to +1, then −1. (+2/+1) lies 0.22 eV above the valence-band top and 2.22 eV below the conduction-band bottom. (+1/−1) lies 1.97 eV above the valence-band top and 0.47 eV below the conduction-band bottom. It takes more than one electron at once (negative U), and there the charge 0 lies 0.13 eV higher.", "At a charge of +2, with two unpaired electrons and 80% of the atoms' spin on one Ni, it has 4 Se at 2.44 to 2.49 Å. At a charge of +1, with one unpaired electron and 91% of the atoms' spin on one Ni, it has 4 Se at 2.44 Å. At a charge of −1, with one unpaired electron and 89% of the atoms' spin on one Ni, it has 4 Se at 2.31 to 2.45 Å, and one Se atom has moved 0.8 Å away from it.", "The defect's own relaxation in HSE06 gained 0.11 eV at +4, 0.03 eV at +2, 0.05 eV at +1, 0.06 eV at 0 and 0.41 eV at −1.", "The following capture's numbers are only for information, and aren't settled, since one of its two states isn't counted as stable. At a charge of −1 the defect can capture a hole from the valence-band top, which frees 1.84 eV. The atoms then move, by 7.5 amu^½ Å in mass-weighted distance, and give 0.53 eV to phonons, so the emission peaks at 1.31 eV. Of that relaxation, 0.05 eV is the correction for the cell's size, mostly for the ions' polarisation beyond it. The motion and its forces are only those within the cell. By the forces that set off that motion, the phonons' mean energy is 17 meV, and so the Huang–Rhys factor is 31. That makes the band 0.22 eV wide at half its height in the cold, and 0.40 eV at 300 K. The two states' parabolas cross 0.80 eV up, which is the classical barrier to capture without light. Any error in HSE06's gap passes into these energies. This capture is at the level (0/−1), 1.84 eV above the valence-band top and 0.60 eV below the conduction-band bottom. That isn't among the levels above, since the state at a charge of 0 misses being stable by 0.13 eV where it comes nearest. In that state, it has 4 Se at 2.36 to 2.45 Å.", "Where Ni has a partly filled d or f shell, its levels are less sure, since its starting structures and spins come from semilocal functionals, and a hybrid too can misplace such a shell. That near the valence-band top, and at so high a charge, (+2/+1) may not lie in the gap at all, given the error of the correction for the cell's size. The search stops at a charge of −1, though the defect may have room for more electrons. So a level may be missing where the Fermi level is high. Runs beyond it were made, but some didn't settle or moved atoms too far out for this cell.", "HSE06 often makes so wide a gap too narrow, by a few tenths of an eV or, in the widest, by over 2 eV, so levels may lie further from one edge or both than is given, and one just inside the true gap may be missed."], "on DD-RSH-CAM": ["Our DFT code then relaxed the perfect cell and seven of the defect's structures in DD-RSH-CAM, on the same lattice but without dispersion forces. The perfect cell's atoms moved by up to 0.02 Å, which gained 0.07 eV, and the defect's structures were given the same moves beforehand. The valence-band top and the gap of 2.85 eV are DD-RSH-CAM's by our DFT code for the crystal's own cell, whose atoms were relaxed likewise, but on a k-mesh and with its symmetry kept. That widened the gap by 0.09 eV. DD-RSH-CAM's share of exact exchange falls from 100% at short range to 14% at long range, which is the inverse of the crystal's electronic permittivity, and is half way between at 0.4 Å.", "At each structure's end our DFT code searched for a lower electronic state, with the net spin free. The atoms were held in that search, so it can miss a state that is lower only once they have moved. At a charge of +4 the state that counts is that search's, with two unpaired electrons, and lies 2.11 eV below the state with no net spin from which the search began, which is part of its gain on relaxing. At a charge of 0 the state that counts is that search's, with opposed moments and no net spin, and lies 1.82 eV below the state with no net spin from which the search began, which is part of its gain on relaxing.", "At a charge of 0 the defect was also relaxed from the structure and spin that it has in HSE06, which gave no clearly lower state that it holds tightly.", "With r²SCAN+rVV10, VASP also relaxed the states that are stable or nearly so in a larger supercell, of 96 atoms whose images lie 15.1 Å apart, and corrected them likewise. That changed their energies by +0.04 eV at +2, +0.01 eV at +1, 0.00 eV at 0 and +0.03 eV at −1. DD-RSH-CAM wasn't run in that cell, and its energies at those charges are given the same changes. Any other charge takes the change of the nearest one that was repeated.", "As the Fermi level rises through the gap, the defect's charge goes from +2 to +1, then −1. (+2/+1) lies 1.56 eV above the valence-band top and 1.29 eV below the conduction-band bottom. (+1/−1) lies 2.27 eV above the valence-band top and 0.58 eV below the conduction-band bottom. It takes more than one electron at once (negative U), and there the charge 0 lies 0.15 eV higher.", "That puts (+2/+1) 2.15 eV, (+1/0) 1.03 eV and (0/−1) 0.24 eV below HSE06's conduction-band bottom.", "At a charge of +2, with two unpaired electrons and 94% of the atoms' spin on one Ni, it has 4 Se at 2.50 to 2.55 Å. At a charge of +1, with one unpaired electron and 96% of the atoms' spin on one Ni, it has 4 Se at 2.49 Å. At a charge of −1, with one unpaired electron and 96% of the atoms' spin on one Ni, it has 4 Se at 2.36 to 2.49 Å, and one Se atom has moved 0.8 Å away from it.", "The defect's own relaxation in DD-RSH-CAM gained 3.27 eV at +4, 0.13 eV at +2, 0.15 eV at +1, 1.85 eV at 0 and 0.64 eV at −1.", "At a charge of +1 the defect can capture a hole from the valence-band top, which frees 1.56 eV. The atoms then move, by 3.2 amu^½ Å in mass-weighted distance, and give 0.20 eV to phonons, so the emission peaks at 1.36 eV. Of that relaxation, 0.05 eV is the correction for the cell's size, mostly for the ions' polarisation beyond it. The motion and its forces are only those within the cell. By the forces that set off that motion, the phonons' mean energy is 24 meV, and so the Huang–Rhys factor is 8.2. That makes the band 0.16 eV wide at half its height in the cold, and 0.25 eV at 300 K. The two states' parabolas cross 2.3 eV up, which is the classical barrier to capture without light. Any error in DD-RSH-CAM's gap passes into these energies. Stiff modes rule the phonons' mean energy, so the Huang–Rhys factor is a lower bound. This isn't the light of a transition within Ni's own d or f shells, which wasn't calculated. This hybrid's light, as it's calculated here, wasn't checked against measurement.", "Where Ni has a partly filled d or f shell, its levels are less sure, since its starting structures and spins come from semilocal functionals, and a hybrid too can misplace such a shell. The search stops at a charge of −1, though the defect may have room for more electrons. So a level may be missing where the Fermi level is high. Runs beyond it were made, but some didn't settle or moved atoms too far out for this cell."]}, "run_times": ["HSE06 single point, with a search for lower states, in our DFT code, 2 runs (48 to 49 atoms): 492 to 581 s each on 8 vCPUs (AMD EPYC, Intel Xeon).", "HSE06 relaxation, with a search for lower states, in our DFT code, 9 runs (48 to 49 atoms): 273 to 5,699 s each on 8 vCPUs (AMD EPYC, Intel Xeon).", "HSE06 band edges of the host in our DFT code, 2 runs (6 atoms): 10 to 18 s each on 16 vCPUs (AMD EPYC, Intel Xeon).", "HSE06 relaxation of the host's own cell in our DFT code (6 atoms): 11 s on 8 vCPUs (AMD EPYC).", "DD-RSH-CAM single point, with a search for lower states, in our DFT code, 2 runs (48 to 49 atoms): 1,505 to 4,475 s each on 8 vCPUs (Intel Xeon).", "DD-RSH-CAM relaxation, with a search for lower states, in our DFT code, 10 runs (48 to 49 atoms): 350 to 20,696 s each on 8 vCPUs (AMD EPYC, Intel Xeon).", "DD-RSH-CAM band edges of the host in our DFT code, 2 runs (6 atoms): 14 to 26 s each on 16 vCPUs (AMD EPYC, Intel Xeon).", "DD-RSH-CAM relaxation of the host's own cell in our DFT code (6 atoms): 17 s on 8 vCPUs (AMD EPYC).", "HSE06 single point of a reference in our DFT code (1 atoms): 94 s on 8 vCPUs (AMD EPYC).", "r²SCAN+rVV10 single point, with a search for lower states, in our DFT code, 5 runs (48 to 49 atoms): 48 to 477 s each on 8 vCPUs (AMD EPYC, Intel Xeon).", "r²SCAN+rVV10 single point of a reference in our DFT code (1 atoms): 5 s on 8 vCPUs (AMD EPYC).", "G₀W₀ of the host in our DFT code (6 atoms): 25 s on 16 vCPUs (Intel Xeon).", "G₀W₀ of a doped supercell in our DFT code (49 atoms): 112 s on 16 vCPUs (Intel Xeon)."]}